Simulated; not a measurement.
{"formula": "Ca5In2N4", "space_group": "Cmce", "property": "surface energy and work function", "of": {"face": "(0 1 0)", "termination": "half a plane of Ca, with InN at 1.06 Å beneath it as cut"}, "method": {"name": "r²SCAN on a slab", "program": "dft", "known_error": "In our r²SCAN tests on four faces of Fe and Ni, work functions were 0.25 to 1.0 eV too low, and Fe's mean surface energy matched measurement; other magnets' are untested."}, "notes": ["The slab was started in the crystal's magnetic order, and no other was tried at the face.", "The surface stress is rough: in our test on one face of a metal, it went from 0.8 to 1.9 N/m with the mesh and the thickness.", "The cut leaves half of one plane on each side, and a face that ends in a whole plane can have very different values.", "The cut breaks 5.6 Ca–N (2.50 to 2.51 Å) and 5.6 In–N (2.20 Å) bonds per nm², for the two new faces together.", "The slab is bare and stoichiometric. A learned potential (PET-OMat) chose its cut and starting positions, from which r²SCAN relaxed it. A reconstruction may have been missed, and no other thickness was tried."], "caution": "Some of these results are doubtful; see the notes after them.", "values": {"surface_energy_J_per_m2": 1.09, "work_function_eV": 3.13, "tensile_surface_stress_averaged_over_directions_N_per_m": 0.7, "outer_atoms_move_out_from_slab_middle_A": {"Ca": -0.06}}, "structure": {"cell": {"a": 4.876, "b": 11.561, "c": 14.76}, "sites": [["Ca", "4a", 0, 0, 0], ["Ca", "8f", 0, 0.1263, 0.326], ["Ca", "8f", 0, 0.2309, 0.5753], ["In", "8f", 0, 0.0919, 0.8043], ["N", "8f", 0, 0.0913, 0.1543], ["N", "8f", 0, 0.1944, 0.926]], "relaxed_in": "r²SCAN", "starting_structure": "a guess, made by putting other elements into another crystal's structure, and relaxing or resizing it with learned potentials", "slab": {"atoms": 44, "thickness_A": 11.6, "surface_cell": {"a": 4.88, "b": 14.76, "gamma": 90.0}}}, "ground_state": {"method": "r²SCAN", "program": "dft", "energy_above_hull_meV_per_atom": 8, "magnetic_order": "ferromagnetic", "kind_of_order_is_decided_in_this_method": false}, "notes_on_the_results": {"notes": ["The final run, on a finer mesh than the relaxation's, leaves forces of up to 0.09 eV/Å, so the moves are rough.", "Another cut of this face gives 1.04 J/m², as the mean of its two sides.", "The remaining notes are on the crystal's structure and ground state.", "The magnetic order is undecided, since a rougher run with opposed spins, which are slight within the atomic spheres, ended near or below parallel spins and wasn't followed up. DFT often gives a metal weak moments that the real one lacks, so this one's may not be real."]}, "run_times": {"this_property": ["The learned potential PET-OMat, first guess at the structure, which DFT may not use (22 atoms): 12 s on 4 vCPUs (AMD EPYC).", "The learned potential PET-OMat, screening and relaxations of candidate slabs, 4 runs: from 27 s (at most 96 atoms, 1 face) to 8.9 min (at most 96 atoms, 12 faces) on 16 vCPUs, summing to 13 min.", "r²SCAN relaxation in a fixed cell, 6 runs (spin-polarised, cell with vacuum): from 74 s (22 atoms, 64 k-points, 5 steps) to 12 min (110 atoms, 12 k-points, 8 steps) on 16 vCPUs (Intel Xeon), summing to 38 min.", "r²SCAN single point, 7 runs (spin-polarised): from 48 s (22 atoms, 576 k-points) to 7.8 min (110 atoms, 20 k-points, cell with vacuum) on 16 vCPUs, summing to 28 min.", "Together these used 21 vCPU-hours.", "These runs were for 4 cuts of its faces together."]}}